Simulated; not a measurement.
{"formula": "Ag2HgGeTe2Se2", "space_group": "C2", "property": "dielectric response", "method": {"name": "r²SCAN perturbation theory for the field, and r²SCAN+rVV10 finite displacements for the vibrations, at 0 K", "program": "dft", "known_error": "In our tests against measurements, in r²SCAN, electronic permittivities were typically 5% off (81 crystals)."}, "notes": ["The remaining notes are on the crystal's structure and ground state.", "The ground state's two gaps alone don't show whether spin–orbit coupling has inverted the bands.", "r²SCAN+rVV10 puts Cu's and Ag's filled d levels too high, so such a compound's gap is typically 0.6 to 1.1 eV too narrow, and can close."], "caution": "Some of these results are doubtful; see the notes after them.", "values": {"static_permittivity": null, "electronic_permittivity": null, "ionic_permittivity": null, "refractive_index": null, "principal_refractive_indices": null, "birefringence": null, "reflectance_below_the_gap": null, "electronic_polarisability_Å3_per_formula_unit": null, "static_permittivity_tensor": null, "electronic_permittivity_tensor": null, "born_charges_e": null, "infrared_active_frequencies_cm-1": null, "permittivity_that_each_adds": null, "other_optical_frequencies_cm-1": null, "highest_polar_longitudinal_frequency_cm-1": null}, "structure": {"cell": {"a": 13.499, "b": 6.108, "c": 6.079, "beta": 115.28}, "sites": [["Ag", "4c", 0.2451, 0, 0.2891], ["Hg", "2a", 0, 0.4065, 0], ["Ge", "2b", 0, 0.9214, 0.5], ["Te", "4c", 0.1357, 0.1824, 0.8364], ["Se", "4c", 0.1112, 0.7208, 0.3556]], "relaxed_in": "r²SCAN+rVV10", "starting_structure": "a calculated one from the Open Quantum Materials Database"}, "ground_state": {"method": "r²SCAN+rVV10", "program": "dft", "energy_above_hull_meV_per_atom": 32, "magnetic_order": "none"}, "notes_on_the_results": {"notes": ["The numbers that follow are only as calculated, and are too unsure to count as results. In r²SCAN+rVV10 the least direct gap is only 0.23 eV, under our limit of 0.3 eV, below which the response to a field may not be converged.", "Electronic permittivity ε∞, with the ions held: 12.41 along b, and from 11.81 to 13.67 in the plane of a and c, with a mean of 12.63. Well below the gap and above the vibrations, the mean gives a refractive index of 3.554, and the birefringence is 0.261. The least direct gap is only 0.23 eV in r²SCAN+rVV10, whose gaps are usually too narrow, so the electronic permittivity and the figures that grow with it may be too large. In our tests r²SCAN's ε∞ was 7% above measurement in GaAs, but 29% in Cu₂O, whose band edge has d states.", "Born charges in e, as means over directions: Ag +1.15, Hg +2.91 (principal values +2.22, +3.06 and +3.45), Ge +2.64 (principal values +2.35, +2.65 and +2.91), Te −1.56 (principal values −2.31, −1.59 and −0.78), Se −2.37 (principal values −3.73, −1.95 and −1.45).", "Static permittivity, with the ions free and the cell held: 19.8 along b, and from 15.1 to 22.5 in the plane of a and c, with a mean of 19.1. Of the 6.51 that the ions add to the mean permittivity, 1.88 comes from the vibration at 18 cm⁻¹ (kinetic energy 48% Hg, 26% Ag and 18% Te), 0.71 from that at 92 cm⁻¹ (36% Ag, 25% Te and 25% Hg) and 0.62 from that at 35 cm⁻¹ (60% Ag and 23% Se). The polar vibrations' mean frequency, weighted by what each adds and taken over inverse squares, is 30 cm⁻¹.", "Optical vibrations at Γ, without the longitudinal shift, run from 18 to 266 cm⁻¹, and number 21. The lowest optical vibration's kinetic energy is 48% Hg, 26% Ag and 18% Te, and the highest one's 62% Ge and 37% Se. With the field that a long polar wave brings, the highest frequency in any direction is 274 cm⁻¹.", "The lowest frequency is too near zero to tell whether the crystal would distort, since for such a vibration a real one under 20 cm⁻¹ can't be told from an imaginary one.", "Spin–orbit coupling may invert the bands, and these values, which leave it out, could then be far off.", "The remaining notes are on the crystal's structure and ground state.", "The crystal's relaxation moved far from the starting structure."]}, "run_times": {"this_property": ["r²SCAN+rVV10 finite-difference Γ-point phonons with their ground state, 2 runs (8 atoms): 4.4 min (200 k-points) and 14 min (720 k-points) on 16 vCPUs (AMD EPYC).", "r²SCAN DFPT permittivity and Born charges with their ground state (8 atoms, 200 k-points, 10×10×10 k-mesh for the density and further k-points of its own for the field's response): 3.3 min on 16 vCPUs (AMD EPYC).", "Together these used 5.9 vCPU-hours."]}}